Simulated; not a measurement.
{"formula": "NaOsO3", "space_group": "Pnma", "property": "the elastic constants, and the bulk, shear and Young's moduli", "method": {"name": "small strains, starting from the crystal as relaxed in PBEsol", "program": "our DFT code", "run_in": "PBEsol", "as_run": ["Our DFT code strained the relaxed crystal, in PBEsol."], "in_general": "The cell is strained slightly along each independent direction, its atoms are relaxed, and the elastic constants are read from the stresses, in the ground state's own method and magnetic order. The moduli are Hill's means for a dense polycrystal at 0 K. They say how a perfect crystal gives at first, and nothing of when it yields or breaks. Our DFT code, VASP or ABINIT gives the forces and stresses, and our own scripts fit the constants to them. Outside our DFT code they also relax the atoms, and they correct VASP's stress for its cutoff.", "caveats": ["The ground state's runs didn't search the filling of the open d or f shell, so a state of lower energy, perhaps with a gap, may have been missed."]}, "notes": ["Our DFT code strained the relaxed crystal, in PBEsol."], "caution": "Some of these results are doubtful; see the notes after them.", "values": {"bulk_modulus_in_GPa": 161, "shear_modulus_in_GPa": 93, "Young's_modulus_in_GPa": 234}, "structure": {"cell": {"a": 5.364, "b": 7.544, "c": 5.312}, "sites": [["Na", "4c", 0.0341, 0.25, 0.4912], ["Os", "4a", 0, 0, 0], ["O", "4c", 0.4911, 0.25, 0.5807], ["O", "8d", 0.2118, 0.5403, 0.7106]], "relaxed_in": "PBEsol", "starting_structure": "a calculated one from the Materials Project"}, "notes_on_the_results": {"notes": ["Elastic constants in GPa (atoms relaxed under strains of about 2%, x along a and y in the plane of a and b): C₁₁ = 282, C₁₂ = 70.4, C₁₃ = 146, C₂₂ = 363, C₂₃ = 54.1, C₃₃ = 262, C₄₄ = 67.4, C₅₅ = 149, C₆₆ = 72.3.", "A polycrystal, by Hill's mean: bulk modulus 161 GPa, shear modulus 93.2 GPa, Young's modulus 234 GPa, Poisson's ratio 0.26.", "A strain moves atoms by up to 0.08 Å, so a constant may depend on the strain's size."]}, "run_times": {"this_calculation": ["Our DFT code, PBEsol relaxation in a fixed cell for the elastic constants, 7 runs (20 atoms, 1,404 k-points, spin-polarised): from 4.7 min to 14 min (both of those: 6 steps) on 16 vCPUs, summing to 55 min.", "Our DFT code, PBEsol single point for the elastic constants (20 atoms, 1,404 k-points, spin-polarised): 88 s on 16 vCPUs (AMD EPYC).", "Together these used 15 vCPU-hours."]}}